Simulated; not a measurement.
{"formula": "SrZrWO6", "space_group": "P-31c", "property": "spin–orbit splittings at the band edges", "method": {"name": "r²SCAN with spin–orbit coupling", "program": "dft", "known_error": "In our tests on 11 semiconductors with no atom heavier than tellurium, r²SCAN's split-off energies were typically 5% under the measured ones (in Carrier and Wei, arXiv:cond-mat/0403409), while its gaps are usually too narrow, and its spin splittings have had only one test against measurement (Sakano et al., arXiv:1205.3005)."}, "notes": ["The bands, and so the gap, were made self-consistent with spin–orbit coupling, with no atom moved.", "The crystal has an inversion, which with time reversal keeps every level twofold, so no band's spins are split.", "The remaining notes are on the crystal's structure and ground state.", "In a wide-gap oxide of Ti, V, Nb, Ta, Mo or W, the gap in r²SCAN is typically 0 to 15% below the measured edge of absorption, by our tests."], "values": {"r²SCAN_gap_without_the_coupling_eV": 3.98, "r²SCAN_gap_with_the_coupling_eV": 3.9, "valence_top_at": "M", "conduction_bottom_at": "Γ", "valence_spin_splitting_meV": 0, "valence_spin_splitting_coefficient_α_eV_Å": 0, "conduction_spin_splitting_meV": 0, "conduction_spin_splitting_coefficient_α_eV_Å": 0}, "structure": {"cell": {"a": 5.379, "c": 10.501}, "sites": [["Sr", "2b", 0, 0, 0], ["Zr", "2c", "1/3", "2/3", 0.25], ["W", "2d", "2/3", "1/3", 0.25], ["O", "12i", 0.0231, 0.3895, 0.6465]], "relaxed_in": "r²SCAN", "starting_structure": "a calculated one from the Alexandria database"}, "ground_state": {"method": "r²SCAN", "program": "dft", "energy_above_hull_meV_per_atom": 105, "magnetic_order": "none"}, "notes_on_the_results": {"notes": ["Without the coupling, neither edge is a threefold level that lies clear of the other bands, so no split-off energy is given."]}, "run_times": {"this_property": ["r²SCAN+SOC single point with band energies (18 atoms, 48 k-points, with a search for the band edges over many further k-points): 15 s on 16 vCPUs (AMD EPYC)."]}}